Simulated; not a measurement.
{"formula": "Sc3Ru3As2P", "space_group": "P-62m", "property": "optical response and colour of a metal", "method": {"name": "r²SCAN", "program": "dft", "known_error": "In our tests on 21 metals, its reflectance near 633 nm missed the measured one by 4 percentage points in the median, but by 19 to 28 in copper, TiN and AuAl₂, and in an earlier test by 38 in VN."}, "notes": ["The spectrum is that of independent particles, without local fields or spin–orbit coupling. The free electrons' damping isn't calculated, but taken as 0.1 eV. The transitions between bands are smeared by 0.1 eV, and their lifetimes, which would smooth peaks and dips, are left out.", "A reflectance is a flat surface's at normal incidence, and the colour is that of its mirror reflection in daylight. They and ε are means over polarisations. The film is free-standing and has that mean ε, and the sunlight is AM1.5G. The sphere is far smaller than the wavelength, and a value for a range is a mean over photon energy. The dip is the lowest clear local minimum from 390 to 750 nm, and its place is only rough.", "The lowest plasmon is taken as the first energy at which ε₁ rises through zero with an ε₂ under 2, or under 5 if that zero is sharp. The strongest peak of energy loss can lie far higher. Over 8 eV ε₁ often grazes zero, so the plasmon can be many eV wide, and another zero could have counted. Its energy hasn't been tested against measurement."], "caution": "Some of these results are doubtful; see the notes after them.", "values": {"unscreened_plasma_energy_of_free_electrons_eV": 3.93, "least_unscreened_plasma_energy_over_polarisations_eV": 1.33, "polarisation_of_plasmon_and_onset": "along c", "lowest_plasmon_eV": 19.73, "interband_onset_eV": null, "reflectance_percent": {"450 nm": 47, "550 nm": 46, "633 nm": 47, "650 nm": 47}, "permittivity_at_633_nm": {"ε1": 11, "ε2": 20}, "dip_in_reflectance": {"wavelength_nm": 560, "reflectance_percent": 45}, "interband_ε2": {"0.5 eV": 9.2, "0.75 eV": 8.8, "1 eV": 10, "1.25 eV": 12, "1.5 eV": 15, "2 eV": 20, "3 eV": 19, "5 eV": 9.1}, "colour_CIELAB": {"L*": 74, "a*": 0, "b*": -1, "C*": 1}, "sunlight_absorbed_by_an_opaque_piece_percent": 48, "daylight_through_a_10_nm_film_percent": 24, "width_of_hyperbolic_range_eV": 1.06, "absorption_of_a_small_sphere_in_water_um2_per_um3": {"400 to 700 nm": 11, "700 to 1350 nm": 5.3}, "mean_interband_ε2_from_800_to_2500_nm": 11}, "structure": {"cell": {"a": 6.687, "c": 3.64}, "sites": [["Sc", "3f", 0.4023, 0, 0], ["Ru", "3g", 0.7631, 0, 0.5], ["As", "2d", "1/3", "2/3", 0.5], ["P", "1a", 0, 0, 0]], "relaxed_in": "r²SCAN", "starting_structure": "a calculated one from the Open Quantum Materials Database"}, "ground_state": {"method": "r²SCAN", "program": "dft", "energy_above_hull_meV_per_atom": 0, "magnetic_order": "none"}, "notes_on_the_results": {"notes": ["The free electrons' plasma energy is 3.93 eV (1.3 across c and 6.5 along c). The plasmon is given for light polarised along c, where the crystal conducts best. That polarisation's ε₁ first rises through zero at 1.65 eV, but with an ε₂ of 7.7 that is too damped to count as a plasmon. The lowest zero that is sharp, or has little loss, is the plasmon at 19.73 eV.", "Up to 8 eV, the mean ε₂ of the transitions between bands has local peaks of 20 at 1.9 eV and 10 at 5.9 eV. For light polarised along c, the ε₂ of the transitions between bands is already over 1 at 0.3 eV, the lowest energy that is looked at, so no onset is given. A clear window, in which it stays under 1 just above the plasmon, is looked for only where the plasmon lies under 5 eV.", "At 633 nm, by axis, ε is 14 + 25i across c and 5.3 + 10i along c. Depending on the polarisation, it reflects 52% across c and 37% along c, a contrast of 15 points.", "Between 0.5 and 5 eV, a small sphere of it in water absorbs with its most prominent peak at 1.54 eV, where its cross-section for each volume is 8.9 μm² per μm³ and ε is −2.5 + 7.5i for the polarisation that absorbs most. By 5 eV that cross-section has risen further, to 56. The sphere's plasmon needs ε₁ near −3.5 and a small ε₂.", "From 0.3 eV, the lowest energy that is looked at, to 1.36 eV the crystal is hyperbolic: ε₁ is negative for one polarisation and positive for another, and in both larger in size than ε₂. The loss matters least at 0.88 eV, where ε is 26 + 10i across c and −38 + 14i along c. Its upper end is set by the negative ε₁, and just beyond it ε is −7.6 + 7.7i along c.", "Its free electrons move almost only along one direction. Such a metal often opens a gap by a Peierls distortion, which needs a larger cell or less symmetry than the relaxation allows."]}, "run_times": {"this_property": ["r²SCAN single point with independent-particle optics (9 atoms, 588 k-points, 133 bands, k·p interpolation between the k-points): 1.8 min on 4 vCPUs (AMD EPYC)."]}}